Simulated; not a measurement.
{"formula": "Si2ON2", "space_group": "Cmc2_1", "property": "the elastic constants, and the bulk, shear and Young's moduli", "method": {"name": "small strains, starting from the crystal as relaxed in vdW-DF3-opt2", "program": "VASP 6.6.1", "run_in": "vdW-DF3-opt2", "as_run": ["VASP strained the relaxed crystal, in vdW-DF3-opt2."], "in_general": "The cell is strained slightly along each independent direction, its atoms are relaxed, and the elastic constants are read from the stresses, in the ground state's own method and magnetic order. The moduli are Hill's means for a dense polycrystal at 0 K. They say how a perfect crystal gives at first, and nothing of when it yields or breaks. Our DFT code, VASP or ABINIT gives the forces and stresses, and our own scripts fit the constants to them. Outside our DFT code they also relax the atoms, and they correct VASP's stress for its cutoff."}, "notes": ["VASP strained the relaxed crystal, in vdW-DF3-opt2."], "values": {"bulk_modulus_in_GPa": 114, "shear_modulus_in_GPa": 92, "Young's_modulus_in_GPa": 218}, "structure": {"cell": {"a": 8.923, "b": 5.501, "c": 4.869}, "sites": [["Si", "8b", 0.1759, 0.1527, 0], ["O", "4a", 0, 0.2209, 0.0577], ["N", "8b", 0.2153, 0.1248, 0.6538]], "relaxed_in": "vdW-DF3-opt2", "starting_structure": "a measured one from the Crystallography Open Database"}, "notes_on_the_results": {"notes": ["Elastic constants in GPa (atoms relaxed under strains of about 1%, x along a and y in the plane of a and b): C₁₁ = 278, C₁₂ = 59.2, C₁₃ = 40.2, C₂₂ = 211, C₂₃ = 21.2, C₃₃ = 312, C₄₄ = 134, C₅₅ = 57.3, C₆₆ = 71.1.", "A polycrystal, by Hill's mean: bulk modulus 114 GPa, shear modulus 92.3 GPa, Young's modulus 218 GPa, Poisson's ratio 0.18."]}, "run_times": {"this_calculation": ["The learned potential PET-OMat, finite-difference Hessian to precondition DFT's relaxation, 7 runs (10 atoms): 9 to 12 s each on 4 vCPUs (AMD EPYC), summing to 81 s.", "VASP, vdW-DF3-opt2 relaxation in a fixed cell for the elastic constants, 7 runs (10 atoms, 160 k-points): from 2.1 min (3 steps) to 4.1 min (4 steps) on 16 vCPUs, summing to 21 min.", "Together these used 5.6 vCPU-hours."]}}